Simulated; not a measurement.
{"formula": "CaV4O8", "space_group": "C2/m", "property": "phonon spectrum", "method": {"name": "harmonic phonons by finite displacements in r²SCAN+U", "program": "Our DFT code for the forces and phonopy 4.13 for the interpolation, with our own scripts for the force constants and sums", "known_error": "In our tests of r²SCAN, 11 of 136 crystals with a measured structure had an imaginary mode, and in 7 crystals whose lowest mode was at 20i to 73i cm⁻¹, VASP's lay within 9 cm⁻¹ of it."}, "notes": ["The force constants are from frozen waves at 6 distinct wavevectors, on a superlattice that is at least 11 Å across.", "The LO–TO splitting is from Born charges and ε∞ found by perturbation theory in our DFT code with PBEsol+U, on the crystal as relaxed in PBEsol+U, with a U of 2.4 eV on V, so the longitudinal modes and the highest frequency are less sure than the rest.", "The optical frequencies at Γ are without the shift of the longitudinal modes.", "The zone's boundary is listed only where a wave doubles the cell.", "The dispersion's lines are in the reciprocal axes of the conventional cell, and run from Γ up to the wave that doubles the primitive cell. A point with * is interpolated, which is least sure for the lowest branches, and can make a real mode imaginary. At ζ = 0 the longitudinal modes have their shift for that direction.", "A negative frequency is an imaginary one.", "Wavevectors q are in the reciprocal axes of the conventional cell.", "The remaining notes are on the crystal's structure and ground state.", "In our tests on oxides, the gap in r²SCAN with a U missed measured ones by 0.5 eV on average, and was about as often too wide as too narrow.", "r²SCAN+U can choose the wrong magnetic order, or give one to a crystal that really has none."], "caution": "Some of these results are doubtful; see the notes after them.", "values": {"has_imaginary_modes": true, "most_imaginary_frequency_cm-1": -136, "most_imaginary_at": "q = (1, 0, 1/2)", "highest_frequency_cm-1": 715, "optical_frequencies_at_gamma_cm-1": [-77, 111, 139, 152, 166, 169, 206, 232, 252, 264, 289, 301, 344, 349, 361, 365, 370, 384, 384, 391, 398, 450, 464, 475, 483, 487, 495, 497, 535, 536, 552, 567, 569, 620, 672, 676], "highest_longitudinal_frequency_at_gamma_cm-1": 715, "frequencies_at_zone_boundary_cm-1": {"q = (1, 0, 1/2)": [-136, -60, 93, 128, 134, 147, 152, 170, 183, 211, 226, 234, 267, 272, 292, 305, 329, 383, 384, 392, 406, 407, 421, 426, 438, 457, 464, 480, 497, 518, 518, 523, 542, 549, 553, 593, 609, 658, 710], "q = (1, 0, 0)": [-134, -66, 72, 112, 139, 157, 170, 193, 199, 207, 213, 219, 253, 285, 292, 313, 331, 380, 384, 391, 404, 407, 422, 423, 429, 464, 466, 474, 504, 514, 518, 546, 551, 553, 557, 560, 623, 663, 692], "q = (0, 0, 1/2)": [-73, 44, 60, 114, 121, 127, 141, 152, 182, 213, 213, 245, 267, 292, 336, 346, 352, 360, 366, 371, 383, 383, 391, 400, 449, 466, 473, 484, 488, 497, 503, 531, 552, 560, 567, 598, 621, 675, 710], "q = (1/2, 1/2, 0)": [74, 99, 108, 124, 125, 163, 170, 190, 196, 242, 255, 262, 280, 287, 318, 320, 325, 366, 374, 377, 382, 411, 422, 424, 438, 440, 464, 478, 508, 519, 533, 533, 540, 546, 565, 592, 601, 685, 688], "q = (1/2, 1/2, 1/2)": [75, 106, 118, 125, 143, 144, 168, 176, 203, 238, 251, 264, 274, 294, 319, 323, 326, 364, 374, 376, 387, 412, 425, 426, 436, 444, 463, 499, 500, 520, 530, 535, 540, 555, 572, 573, 614, 669, 679]}, "dispersion_cm-1": {"(ζ, 0, 0)": {"ζ = 0": [-77, 0, 0, 0, 115, 139, 152, 169, 171, 206, 232, 264, 274, 289, 313, 344, 349, 363, 370, 383, 384, 391, 398, 402, 450, 475, 483, 486, 487, 495, 514, 535, 552, 558, 567, 590, 620, 672, 710], "ζ = 1/2*": [-119, 69, 96, 102, 121, 134, 144, 150, 182, 219, 239, 251, 263, 287, 301, 307, 334, 364, 387, 387, 395, 399, 413, 419, 441, 460, 465, 480, 488, 510, 528, 532, 551, 559, 564, 578, 617, 675, 705], "ζ = 1": [-134, -66, 72, 112, 139, 157, 170, 193, 199, 207, 213, 219, 253, 285, 292, 313, 331, 380, 384, 391, 404, 407, 422, 423, 429, 464, 466, 474, 504, 514, 518, 546, 551, 553, 557, 560, 623, 663, 692]}, "(0, ζ, 0)": {"ζ = 0": [0, 0, 0, 111, 139, 152, 166, 169, 189, 206, 232, 252, 264, 301, 316, 344, 349, 361, 365, 370, 384, 384, 398, 450, 457, 464, 475, 487, 495, 497, 535, 536, 552, 566, 569, 601, 620, 672, 676], "ζ = 1/2*": [68, 85, 109, 129, 138, 150, 170, 187, 203, 231, 247, 260, 279, 289, 324, 329, 333, 346, 372, 377, 399, 404, 408, 428, 440, 446, 477, 497, 515, 525, 526, 529, 532, 552, 560, 582, 625, 667, 681], "ζ = 1": [-134, -66, 72, 112, 139, 157, 170, 193, 199, 207, 213, 219, 253, 285, 292, 313, 331, 380, 384, 391, 404, 407, 422, 423, 429, 464, 466, 474, 504, 514, 518, 546, 551, 553, 557, 560, 623, 663, 692]}, "(0, 0, ζ)": {"ζ = 0": [-77, 0, 0, 0, 111, 139, 152, 169, 171, 206, 232, 256, 264, 289, 344, 348, 349, 363, 370, 376, 383, 384, 391, 398, 450, 464, 475, 483, 487, 495, 499, 535, 552, 559, 567, 593, 620, 672, 706], "ζ = 1/4*": [-75, 32, 39, 78, 119, 135, 150, 151, 175, 211, 225, 250, 266, 291, 344, 345, 350, 362, 368, 371, 383, 384, 391, 399, 449, 465, 474, 485, 485, 496, 501, 533, 552, 560, 567, 596, 621, 674, 708], "ζ = 1/2": [-73, 44, 60, 114, 121, 127, 141, 152, 182, 213, 213, 245, 267, 292, 336, 346, 352, 360, 366, 371, 383, 383, 391, 400, 449, 466, 473, 484, 488, 497, 503, 531, 552, 560, 567, 598, 621, 675, 710]}}, "density_of_states": {"bin_width_cm-1": 40, "percent_of_modes": [0, 2, 5, 7, 6, 5, 6, 5, 6, 9, 9, 7, 6, 11, 5, 3, 3, 2], "percent_imaginary": 1.1}, "mean_frequency_cm-1": null, "zero_point_energy_meV_per_atom": null, "vibrational_entropy_J_per_K_mol_atoms": null, "isochoric_heat_capacity_J_per_K_mol_atoms": null}, "structure": {"cell": {"a": 10.045, "b": 5.923, "c": 7.488, "beta": 132.26}, "sites": [["Ca", "2a", 0, 0, 0], ["V", "4h", 0, 0.2411, 0.5], ["V", "4i", 0.2814, 0, 0.5439], ["O", "4i", 0.0074, 0, 0.326], ["O", "4i", 0.512, 0, 0.6908], ["O", "8j", 0.2341, 0.2408, 0.313]], "relaxed_in": "r²SCAN+U (U = 1 eV on V)", "starting_structure": "a calculated one from the Alexandria database"}, "ground_state": {"method": "r²SCAN+U", "program": "our DFT code", "energy_above_hull_meV_per_atom": 90, "magnetic_order": "ferromagnetic", "kind_of_order_is_decided_in_this_method": false}, "notes_on_the_results": {"notes": ["There are imaginary modes at 4 of the 6 wavevectors that were calculated. The lowest calculated mode is 136i cm⁻¹ at q = (1, 0, 1/2). It has 77% of its kinetic energy on V and 22% on O. So the crystal would distort at 0 K, unless zero-point motion prevents it. Heat can make such a structure stable, which harmonic phonons can't show.", "The sums over the modes don't count as values, since they need every mode to be real. With every imaginary mode, which is 1.1% of all, taken as a real one of the same size, the sums over the zone give a mean frequency of 367 cm⁻¹, a zero-point energy of 68.2 meV per atom, and at 298 K an entropy of 18.0 and a heat capacity of 18.9 J/(K·mol of atoms). The lowest gap in the spectrum runs from 636 to 658 cm⁻¹.", "The forces are those of its calculated ferromagnetic order at 0 K.", "The remaining notes are on the crystal's structure and ground state.", "The magnetic order is undecided, since the lowest states are too close to rank with confidence."]}, "run_times": {"this_property": ["Our DFT code, r²SCAN+U single point, 106 runs (spin-polarised): from 18 s (13 atoms, 360 k-points) to 2.7 min (26 atoms, 180 k-points) on 16 vCPUs (AMD EPYC), summing to 3.2 h.", "Our DFT code, PBEsol+U single point, 4 runs (13 atoms, spin-polarised): from 8 s (32 k-points, light settings) to 11 s (63 k-points) on 4 vCPUs (AMD EPYC), summing to 37 s.", "Our DFT code, PBEsol+U single point, 2 runs (13 atoms, spin-polarised): 11 s (240 k-points) and 13 s (256 k-points) on 16 vCPUs (AMD EPYC).", "Our DFT code, PBEsol+U search for the lowest filling of the orbitals, 2 runs (13 atoms, spin-polarised, light settings): 7 s (18 k-points) and 39 s (16 k-points) on 4 vCPUs (AMD EPYC).", "Our DFT code, PBEsol+U relaxation (13 atoms, 108 k-points, spin-polarised, 8 steps): 17 s on 16 vCPUs (AMD EPYC).", "Our DFT code, PBEsol+U single point with band energies, 2 runs (13 atoms, 240 k-points, spin-polarised): 13 s (bands at 14 k-points) and 18 s (bands at 207 k-points) on 16 vCPUs (AMD EPYC).", "Our DFT code, PBEsol+U DFPT permittivity and Born charges with their ground state (13 atoms, 240 k-points, further k-points of its own for the field's response, spin-polarised): 2.1 min on 16 vCPUs (AMD EPYC).", "phonopy, phonon spectrum and thermal properties from given force constants (13 atoms): 6 s on 4 vCPUs (AMD EPYC).", "phonopy, phonon density of states from given force constants (13 atoms): 4 s on 4 vCPUs (AMD EPYC).", "phonopy, phonon dispersion from given force constants (13 atoms): 1 s on 4 vCPUs (AMD EPYC).", "Together these used 53 vCPU-hours."]}}